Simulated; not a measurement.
{"formula": "Y3CuSiS7", "space_group": "P6_3", "property": "elastic stiffness", "method": {"name": "r²SCAN, from the stresses under strains of about 1% with the atoms relaxed, at 0 K", "program": "dft", "known_error": "In our tests of r²SCAN on semiconductors and insulators without moments, the bulk modulus was typically 6% from the measured one (167 crystals), and the shear modulus 4%, mostly too high (57)."}, "notes": ["The constants are the independent ones, in Voigt's notation, with x along a and y in the plane of a and b.", "The first three moduli are a polycrystal's, as Hill's means of Reuss's and Voigt's bounds, and they give the sound speeds and the Debye temperature. The hydrostatic bulk modulus is a single crystal's, in the limit of zero pressure. The minimum conductivity is Cahill's estimate of what vibrations alone would carry in the same solid fully disordered, at high temperature, and isn't the crystal's.", "An elastically stable crystal can still have unstable vibrations.", "The remaining notes are on the crystal's structure and ground state.", "r²SCAN puts Cu's and Ag's filled d levels too high, so such a compound's gap is typically 0.6 to 1.1 eV too narrow, and can close."], "structure": {"cell": {"a": 9.887, "c": 5.704}, "sites": [["Y", "6c", 0.1291, 0.3574, 0], ["Cu", "2a", 0, 0, 0.4558], ["Si", "2b", "1/3", "2/3", 0.5892], ["S", "2b", "1/3", "2/3", 0.2209], ["S", "6c", 0.0941, 0.2565, 0.4713], ["S", "6c", 0.1072, 0.5835, 0.7375]], "relaxed_in": "r²SCAN", "starting_structure": "a calculated one from the Materials Project"}, "values": {"bulk_modulus_GPa": 73.3, "shear_modulus_GPa": 37.9, "young_modulus_GPa": 96.9, "poisson_ratio": 0.28, "elastically_stable": true, "elastic_constants_GPa": {"C11": 134, "C12": 43.2, "C13": 54.8, "C33": 92.1, "C44": 40.3}, "density_g_per_cm3": 4.01, "hydrostatic_bulk_modulus_GPa": 72.6, "bulk_modulus_bounds_GPa": [72.6, 74.1], "shear_modulus_bounds_GPa": [36.6, 39.1], "universal_anisotropy_index": 0.36, "bulk_over_shear_modulus": 1.94, "young_moduli_along_x_y_z_GPa": [101, 101, 58.3], "linear_compressibilities_along_x_y_z_per_TPa": [3.6, 3.6, 6.57], "longitudinal_sound_speed_km_per_s": 5.56, "transverse_sound_speed_km_per_s": 3.07, "mean_sound_speed_km_per_s": 3.42, "debye_temperature_K": 375, "minimum_lattice_thermal_conductivity_W_per_m_K": 0.88}, "measured": ["Measured: density 4.069 g/cm³ (hexagonal, X-ray density)."], "ground_state": {"method": "r²SCAN", "program": "dft", "energy_above_hull_meV_per_atom": 0, "magnetic_order": "none"}, "run_times": {"this_property": ["r²SCAN relaxation in a fixed cell for the elastic constants, 5 runs (24 atoms, 45 k-points): from 8 s (1 step) to 54 s (5 steps) on 16 vCPUs (AMD EPYC), summing to 2.7 min."]}}